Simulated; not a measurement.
{"formula": "La2Cu3SnGe4", "space_group": "P-4m2", "property": "orbital make-up of the electronic states", "method": {"name": "r²SCAN, with Löwdin's projections of the states", "program": "our DFT code", "known_error": "In our tests on 61 crystals, our DFT code and VASP agreed within 0.05 eV on a centre and 1 point on a share nine times in ten, but another choice of orbitals often changes a share by 10 to 60% of itself, and typically moves a centre by 0.1 eV, or by 0.3 for an early metal's d and 0.7 for a metal's p."}, "notes": ["Our DFT code projects the states on free atoms' orbitals, made orthogonal by Löwdin's method, and our own script averages over energy, so counts and shares are approximate.", "A shell's centre is the mean energy of the middle 80% of its filled states, over all its element's atoms, and its marks are the means around their 10% and 90% points. Its count includes its share of the bonds, so a formally empty shell has one too.", "Energies are from the Fermi level, and states are counted down to −12 eV, or −17 for La 5d, Sn 5s, Sn 5p, Ge 4s and Ge 4p. A shell may have gaps between its marks, so its centre is a mean and needn't be a level. Weight in a distant band can pull a mark far out, and the centre too.", "Densities of states are of both spins, and are converged to about 5%, except beside narrow peaks and in dips. Those at the Fermi level are averaged over about 0.1 eV, so beside a steep edge they take in its tail.", "The rest of the states lies in shells that aren't named, such as most elements' outer s, or in no orbital, as between the atoms. Most metals' empty p shells aren't projected on, so their neighbours' counts and shares take in part of that weight.", "The d shell of La is wide enough to take in part of the neighbours' states, so its weight in the filled states and at the Fermi level can be too high.", "The f shell of La is empty in the free atom, so its count is mixed in from other states, and its weight in the filled states and at the Fermi level depends much on the projection.", "These states are calculated without spin–orbit coupling, which would split Sn 5p.", "The remaining notes are on the crystal's structure and ground state.", "r²SCAN puts grey tin, the reference for Sn, about 0.1 eV per atom too far below white tin, the metal (against the real difference in Mehl et al., arXiv:2010.07168). So a metal's formation energy can be about 0.1 eV too high for each Sn atom, as our fit to measured intermetallics also finds, with a wide scatter. That changes its energy above the hull only where elemental Sn is a competing phase."], "structure": {"cell": {"a": 4.383, "c": 10.259}, "sites": [["La", "2g", 0, 0.5, 0.267], ["Cu", "1a", 0, 0, 0], ["Cu", "2g", 0, 0.5, 0.6155], ["Sn", "1b", 0.5, 0.5, 0], ["Ge", "1c", 0.5, 0.5, 0.5], ["Ge", "1d", 0, 0, 0.5], ["Ge", "2g", 0, 0.5, 0.8483]], "relaxed_in": "r²SCAN", "starting_structure": "a calculated one from the Alexandria database"}, "values": {"filled_shells": {"La 5d": {"electrons_per_atom": 2.2, "centre_eV": -3.17, "lower_mark_eV": -8.7, "upper_mark_eV": -0.8}, "La 4f": {"electrons_per_atom": 0.2, "centre_eV": -1.81, "lower_mark_eV": -5.4, "upper_mark_eV": -0.2}, "Cu 3d": {"electrons_per_atom": 9.7, "centre_eV": -3.65, "lower_mark_eV": -4.5, "upper_mark_eV": -2.6}, "Sn 5s": {"electrons_per_atom": 1.3, "centre_eV": -8.47, "lower_mark_eV": -11.5, "upper_mark_eV": -2.6}, "Sn 5p": {"electrons_per_atom": 2.5, "centre_eV": -4.74, "lower_mark_eV": -9.8, "upper_mark_eV": -1.6}, "Ge 4s": {"electrons_per_atom": 1.4, "centre_eV": -8.93, "lower_mark_eV": -11.1, "upper_mark_eV": -3.2}, "Ge 4p": {"electrons_per_atom": 3.0, "centre_eV": -3.41, "lower_mark_eV": -6.8, "upper_mark_eV": -0.9}}, "states_at_the_fermi_level_per_eV_per_atom": 0.24, "mean_states_per_eV_per_atom_in_ranges_from_the_fermi_level": {"−1.5 to 0 eV": 0.34, "−0.3 to 0 eV": 0.32, "0 to 0.3 eV": 0.27, "0 to 1.5 eV": 0.59}, "shares_at_the_fermi_level_percent": {"Ge 4p": 38, "La 5d": 22, "Cu 3d": 10, "Ge 4s": 7, "La 4f": 7, "Sn 5p": 5, "Sn 5s": 4, "the rest": 8}, "states_at_the_fermi_level_per_eV_per_atom_of_its_element": {"La 5d": 0.26, "La 4f": 0.084, "Cu 3d": 0.084, "Sn 5s": 0.091, "Sn 5p": 0.12, "Ge 4s": 0.042, "Ge 4p": 0.23}}, "ground_state": {"method": "r²SCAN", "program": "our DFT code", "energy_above_hull_meV_per_atom": 116, "magnetic_order": "none"}, "notes_on_the_results": {"notes": ["Within 1.5 eV of the Fermi level the density of states, per eV and atom and averaged over about 0.1 eV, is highest (1.01) at +1.25 eV. Within 1.5 eV of the Fermi level it is lowest (0.17) at −0.35 eV."]}, "run_times": {"this_property": ["Our DFT code, r²SCAN single point with density of states (10 atoms, 256 k-points, 1,575-point k-mesh for the density of states): 29 s on 16 vCPUs (AMD EPYC)."]}}